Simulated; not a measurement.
{"formula": "PbTiWO6", "space_group": "P-31c", "property": "effective masses", "method": {"name": "r²SCAN without spin–orbit coupling or phonons, as the bare bands' conductivity masses, averaged over each edge's carriers at 300 K", "program": "The DFT code and BoltzTraP2 26.3.1", "known_error": "Without spin–orbit coupling, masses in compounds of Tl, Pb, Bi, Po or At can be far off, and in our tests on two lead chalcogenides were about four times the measured ones or more."}, "notes": ["A carrier's mass is the harmonic mean over directions.", "The distance to the next band is the least at one k-point, among the states within 0.1 eV of the edge.", "Spin–orbit coupling on its heavy atoms can change the masses markedly.", "The remaining notes are on the crystal's structure and ground state.", "The gap in r²SCAN is typically 20 to 30% too narrow, by our tests.", "With spin–orbit coupling a gap in r²SCAN is usually too narrow, so it needn't be nearer the real one than the gap without."], "values": {"electron_mass_mₑ": 1.5, "electron_masses_by_direction_mₑ": {"in the ab plane": 1.6, "along c": 1.3}, "electron_density_of_states_mass_mₑ": 3.1, "effective_density_of_conduction_states_at_300_K_per_cm3": 1.4e+20, "conduction_bottom_at": "M", "distance_to_the_next_conduction_band_eV": 0.06, "hole_mass_mₑ": 0.66, "hole_masses_by_direction_mₑ": {"in the ab plane": 0.71, "along c": 0.57}, "hole_density_of_states_mass_mₑ": 0.65, "effective_density_of_valence_states_at_300_K_per_cm3": 1.3e+19, "valence_top_at": "Γ", "distance_to_the_next_valence_band_eV": 1.14}, "structure": {"cell": {"a": 5.179, "c": 10.664}, "sites": [["Pb", "2b", 0, 0, 0], ["Ti", "2c", "1/3", "2/3", 0.25], ["W", "2d", "2/3", "1/3", 0.25], ["O", "12i", 0.0055, 0.3887, 0.6486]], "relaxed_in": "r²SCAN", "starting_structure": "a calculated one from the Alexandria database"}, "ground_state": {"method": "r²SCAN", "program": "dft", "energy_above_hull_meV_per_atom": 32, "magnetic_order": "none"}, "run_times": {"this_property": ["r²SCAN single point with band energies (18 atoms, 48 k-points, bands at 35 k-points): 20 s on 4 vCPUs (Intel Xeon).", "r²SCAN single point with band energies, 4 runs (18 atoms, 48 k-points): from 10 s (bands at 162 k-points) to 25 s (bands at 320 k-points) on 16 vCPUs (Intel Xeon), summing to 71 s.", "BoltzTraP2, band interpolation and Boltzmann transport (18 atoms, 7 bands, 336 irreducible k-points): 7 s on 4 vCPUs (AMD EPYC).", "Together these used 21 vCPU-minutes."]}}